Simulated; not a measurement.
{"fragment": "Cl", "formula": "Cl", "covered_by": "Si*, 21 in the cell, or 16.9 a nm²", "face": "tetragonal MoSi₂(112)", "about": "Part of a network of reactions for the thermal atomic layer deposition of MoSi2 on itself. The slab was cut from the crystal at rev-vdW-DF2's lattice (a = 3.215, c = 7.867 Å), and is 8.3 Å thick, with its lowest 57% of atoms held and Si outermost. In rev-vdW-DF2 it had the lowest surface energy of 19 endings of 9 low-index faces that aren't polar, each in its smallest cell, at chemical potentials midway between those of the film's equilibria with its two neighbouring solids. In rev-vdW-DF2's tests of this slab with Cl, CO and an adatom, a finer k-mesh than the energies' moved an energy of adsorption by up to 0.02 eV (1.8%), a wider cell (where the site was the same) by 0.03 eV (2.3%), and more held layers by 0.09 eV (7.4%), where the percentages are of those energies' mean size. Its outer atoms shift off their symmetric places, in patterns that lie within 0.02 eV a cell of one another. The film is taken to be this form of the crystal, though it may grow in another, or be amorphous.", "method": "Plane-wave PAW DFT in our DFT code. rev-vdW-DF2 made the structures and vibrations, from starts that learned potentials proposed, and r²SCAN+rVV10, optB88-vdW and RPBE are single points on those structures. optB88-vdW is close kin to rev-vdW-DF2, so their agreement shows little. RPBE has no dispersion, so it binds large fragments too weakly, to the slab and to each other. A star marks what is adsorbed. Energies are electronic, with no zero-point energy unless they say so. PET-MAD ran with D3 dispersion. The slab is Mo24Si60, with its lowest 48 atoms held, in a cell of 1.24 nm² by 27.5 Å, with a dipole correction. Its k-mesh is 2×2 shifted for structures and 3×3 for energies, which are extrapolated from a Gaussian smearing of 0.2 eV. Each energy had a search for lower electronic states. rev-vdW-DF2's also tested for a magnet, and the other methods have spin only where it found one. In a bond or a structure the slab's atoms are marked (s) and the layer's (l), and z is from the slab's highest atom under the layer alone. Atoms count as bonded within 1.22 times the sum of their covalent radii plus 0.1 Å, and hollows of different stacking aren't told apart. Wavenumbers are with the slab held still, so by the reduced mass the stretch of a bond to one of its atoms is too low, by up to about half where that atom is much the lighter. The layer is held still too, so the stretch of a heavy atom's bond to one of its light atoms can be several times too low. The layer serves as the surface. Its atoms stay near their places in the lowest arrangement found in which all touch the slab, and none of the slab's moves by over about 1.8 Å. Each energy is taken against that layer alone. Whatever the equation names is added to the whole layer. Whether such a layer would form, or last at a process's temperature, isn't tested here.", "the_layer_alone_in_rev-vdW-DF2": {"copies_by_their_bonds": {"Si to 1 Si": 10, "Si to 1 Mo and 2 Si": 5, "Si to 1 Mo and 3 Si": 2, "no bond to the slab": 2, "Si to 1 Mo and 1 Si": 1, "Si to 1 Mo and 4 Si": 1}, "contacts_of_bonding_length_between_copies": {"Si–Si": 33}, "it_rebuilds_the_face": "It moves atoms of the slab by up to about 1.6 Å."}, "known_errors": ["Against 9 binding energies of H, O and small molecules on Ru, Rh and Ir, derived from measurements, the mean absolute error was 0.33 eV (29% of the mean size) in rev-vdW-DF2, 0.49 (43%) in r²SCAN+rVV10, 0.33 (29%) in optB88-vdW and 0.29 (25%) in RPBE. In rev-vdW-DF2, all of them were too strong. RPBE's error is mostly that of NH₃ and two alkanes, which it binds too weakly or not at all. In rev-vdW-DF2, 7 differences between them of over 0.2 eV (0.61 on average) were 25% off, and 100% had the right sign. So rev-vdW-DF2 missed our pass mark (0.2 eV and 25%, with differences under 50% off and 85% right in sign). Trends between faces are barely tested. No measured case had a halogen, a precursor or a large ligand, or was on Mo or a compound.", "That check is of clean faces. Among spectators only two values were checked, water's binding among O on Ru and CO's barrier to burning among O on Rh (with 0.44 of a layer, against the measured 0.5), and the mean absolute error was 0.18 eV (20% of the mean size) in rev-vdW-DF2, 0.33 (37%) in r²SCAN+rVV10, 0.18 (21%) in optB88-vdW and 0.27 (30%) in RPBE. These are too few for a pass.", "A lower arrangement may exist. A fragment that is no step's reactant has seldom had such a start.", "Of 161 random states and tops on covered faces, a search twice as long from another seed found one lower by over 0.1 eV for 29 (18%), by 1.12 eV at most, and only a higher one for 25. It found one for 1 of the 2 that had none.", "In 14 random cases with no spin in the narrower cells, VASP's r²SCAN+rVV10 gave the saddles' heights over their two ends within 0.008 eV of this program's on average (1.0% of their mean size), and 0.04 eV at worst."], "search": "The learned potential PET-MAD relaxed 32 starts. Another learned potential relaxed the lowest again, with more starts. DFT relaxed 3 of the proposed structures.", "reaction": "Cl(g) → Cl*", "its_energy_eV": {"covered": {"rev-vdW-DF2": -3.87, "r²SCAN+rVV10": -3.97, "optB88-vdW": -3.87, "RPBE": -3.54, "range": "0.43 eV, 11% of their mean size (0.10 eV without RPBE)", "signs": "agree"}, "clean": {"rev-vdW-DF2": -3.78, "r²SCAN+rVV10": -3.88, "optB88-vdW": -3.77, "RPBE": -3.45}}, "rise_from_the_clean_face_eV": {"rev-vdW-DF2": -0.1, "r²SCAN+rVV10": -0.09, "optB88-vdW": -0.1, "RPBE": -0.09, "range": "0.01 eV, of values near zero (0.01 eV without RPBE)", "signs": "agree"}, "in_rev-vdW-DF2": {"bonded": "Cl to 1 Si", "bonded_on_the_clean_face": "Cl to 1 Si", "bonds_to_the_slab_Å": {"Cl1–Si(l)": [2.1]}, "bader_charge_e": -0.74, "work_function_eV": {"the_layer_alone": 4.62, "with_it": 4.73}, "structure_Å": "Cl1 0.00 0.00 5.14; Si(l) -0.27 -0.11 3.07"}, "doubts": ["Some of these results are doubtful; see the notes after them."], "notes_on_the_results": {"doubts": ["Cl* moves distant atoms of the slab or the layer by up to 0.56 Å, so its energy may include a change of the face itself."]}, "run_times": ["a search for a fragment's layers with the learned potential PET-MAD (113 atoms): 2,237 s on 16 vCPUs (AMD EPYC).", "anneals by molecular dynamics, and relaxations with a learned potential, and not DFT (105 atoms): 147 s on one shared H100.", "relaxations with a learned potential, and not DFT, 2 runs (105 to 106 atoms): 1 to 6 s each on one shared H100.", "rev-vdW-DF2 relaxation of a slab in our DFT code, 8 runs (105 to 106 atoms): 70 to 262 s each on 16 vCPUs (AMD EPYC, Intel Xeon).", "rev-vdW-DF2 single point on a slab in our DFT code, with a search for lower electronic states, 6 runs (105 to 106 atoms): 18 to 253 s each on 16 vCPUs (AMD EPYC).", "a search for a fragment's poses with the learned potential PET-MAD (106 atoms): 81 s on 16 vCPUs (AMD EPYC).", "r²SCAN+rVV10 single point on a slab in our DFT code, with a search for lower electronic states, 3 runs (105 to 106 atoms): 116 to 304 s each on 16 vCPUs (AMD EPYC, Intel Xeon).", "optB88-vdW single point on a slab in our DFT code, with a search for lower electronic states, 3 runs (105 to 106 atoms): 37 to 142 s each on 16 vCPUs (AMD EPYC, Intel Xeon).", "RPBE single point on a slab in our DFT code, with a search for lower electronic states, 3 runs (105 to 106 atoms): 33 to 45 s each on 16 vCPUs (AMD EPYC, Intel Xeon).", "rev-vdW-DF2 force constants of an adsorbate by finite differences in our DFT code (106 atoms): 124 s on 16 vCPUs (Intel Xeon)."]}